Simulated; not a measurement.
{"formula": "C10H3Cl6NO", "space_group": "P2_1", "property": "orbital make-up of the electronic states", "method": {"name": "r²SCAN+rVV10, with Löwdin's projections of the states", "program": "our DFT code", "known_error": "In our tests on 61 crystals, our DFT code and VASP agreed within 0.05 eV on a centre and 1 point on a share nine times in ten, but another choice of orbitals often changes a share by 10 to 60% of itself, and typically moves a centre by 0.1 eV, or by 0.3 for an early metal's d and 0.7 for a metal's p."}, "notes": ["Our DFT code projects the states on free atoms' orbitals, made orthogonal by Löwdin's method, and our own script averages over energy, so counts and shares are approximate.", "A shell's centre is the mean energy of the middle 80% of its filled states, over all its element's atoms, and its marks are the means around their 10% and 90% points. Its count includes its share of the bonds, so a formally empty shell has one too.", "Energies are from the valence-band top, and states are counted down to −12 eV. A shell may have gaps between its marks, so its centre is a mean and needn't be a level. Weight in a distant band can pull a mark far out, and the centre too.", "The shares of the highest filled and the lowest empty state are means over any states that are degenerate with them. Those within 0.3 eV can differ, since a flatter band nearby can outweigh that state.", "The rest of the states lies in shells that aren't named, such as most elements' outer s, or in no orbital, as between the atoms.", "The remaining notes are on the crystal's structure and ground state.", "In a crystal of molecules, the gap in r²SCAN+rVV10 was typically 35 to 45% narrower than by G₀W₀ in our tests."], "caution": "Some of these results are doubtful; see the notes after them.", "structure": {"cell": {"a": 8.721, "b": 7.666, "c": 9.806, "beta": 98.86}, "sites": [["C", "2a", 0.0038, 0.0232, 0.1012], ["C", "2a", 0.0844, 0.025, 0.986], ["C", "2a", 0.1098, 0.9969, 0.2181], ["C", "2a", 0.2388, 1, 0.0364], ["C", "2a", 0.3107, 0.3783, 0.5927], ["C", "2a", 0.36, 0.5518, 0.6084], ["C", "2a", 0.3975, 0.9488, 0.2628], ["C", "2a", 0.4046, 0.2415, 0.6462], ["C", "2a", 0.4489, 0.7767, 0.281], ["C", "2a", 0.493, 0.0856, 0.3178], ["H", "2a", 0.095, 0.9877, 0.3248], ["H", "2a", 0.2611, 0.6791, 0.1815], ["H", "2a", 0.3644, 0.1081, 0.6338], ["O", "2a", 0.3621, 0.6416, 0.2278], ["N", "2a", 0.2541, 0.9813, 0.1776], ["Cl", "2a", 0.0068, 0.0469, 0.8166], ["Cl", "2a", 0.1288, 0.3296, 0.5064], ["Cl", "2a", 0.1923, 0.5453, 0.9075], ["Cl", "2a", 0.2396, 0.7203, 0.5457], ["Cl", "2a", 0.3933, 0.991, 0.9521], ["Cl", "2a", 0.4284, 0.2942, 0.2875]], "relaxed_in": "r²SCAN+rVV10", "starting_structure": "a measured one from the Crystallography Open Database"}, "values": {"filled_shells": {"C 2p": {"electrons_per_atom": 2.5, "centre_eV": -5.66, "lower_mark_eV": -10.1, "upper_mark_eV": -0.8}, "H 1s": {"electrons_per_atom": 0.6, "centre_eV": -7.19, "lower_mark_eV": -10.6, "upper_mark_eV": -4.8}, "O 2p": {"electrons_per_atom": 4.6, "centre_eV": -5.78, "lower_mark_eV": -10.5, "upper_mark_eV": -2.1}, "N 2p": {"electrons_per_atom": 3.1, "centre_eV": -6.43, "lower_mark_eV": -10.3, "upper_mark_eV": -1.5}, "Cl 3p": {"electrons_per_atom": 5.0, "centre_eV": -3.87, "lower_mark_eV": -7.2, "upper_mark_eV": -1.9}}, "shares_within_0.3_eV_of_the_valence_band_top_percent": {"C 2p": 71, "Cl 3p": 28, "the rest": 1}, "shares_within_0.3_eV_of_the_conduction_band_bottom_percent": {"C 2p": 84, "Cl 3p": 6, "the rest": 9}, "shares_of_the_highest_filled_state_percent": {"C 2p": 70, "Cl 3p": 29, "the rest": 1}, "shares_of_the_lowest_empty_state_percent": {"C 2p": 82, "Cl 3p": 7, "the rest": 10}}, "ground_state": {"method": "r²SCAN+rVV10", "program": "our DFT code", "energy_above_hull_meV_per_atom": 225, "magnetic_order": "none"}, "notes_on_the_results": {"notes": ["What a shell has below the lowest energy that is counted, as in the 2s bands of N, O and F, is left out, so its count can be short. That limit may run through a band here, so the marks and centres of C 2p, H 1s, O 2p and N 2p may depend on it."]}, "run_times": {"this_property": ["Our DFT code, r²SCAN+rVV10 single point with density of states (42 atoms, 36 k-points, 336-point k-mesh for the density of states): 7.4 min on 16 vCPUs (Intel Xeon)."]}}